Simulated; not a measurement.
{"formula": "NiSe", "space_group": "R3m", "property": "plasma frequency and Fermi velocity", "method": {"name": "r²SCAN", "program": "The DFT code and BoltzTraP2 26.3.1", "known_error": "In our tests on 28 metals, its plasma frequencies missed the measured ones by 13% in the median and were mostly too high, most of all in the magnets Fe and FeSn, at 1.7 and 2.6 times the measured."}, "notes": ["BoltzTraP2 interpolated the bands from 146 irreducible k-points. The sums over the Fermi surface are at 300 K, without spin–orbit coupling. The plasma frequency is Drude's, unscreened. All electrons are taken to have one mean free path λ, which isn't calculated. Correlations that make electrons heavier are left out.", "These are the figures of the magnetic order that is given, and can change much with that order.", "The remaining notes are on the crystal's structure and ground state.", "A real form can lie above another if it is made at high pressure or temperature. DFT can also misrank two forms, as r²SCAN puts rutile above anatase, and hcp Co above bcc.", "Without a U, r²SCAN can turn an insulating sulfide or selenide with moments into a metal, as r²SCAN did GaV₄S₈ in our tests, though most such metals had no gap in HSE06 either."], "caution": "The crystal's structure or ground state is in some doubt; see the notes after the results.", "structure": {"cell": {"a": 9.99, "c": 3.344}, "sites": [["Ni", "9b", 0.0849, 0.9151, 0], ["Se", "9b", 0.2204, 0.7796, 0.1456]], "relaxed_in": "r²SCAN", "starting_structure": "a calculated one from the Materials Project"}, "values": {"plasma_frequency_eV": 2.94, "rms_fermi_velocity_1e5_m_per_s": 3.82, "resistivity_times_mean_free_path_1e-16_ohm_m2": 23.4, "lowest_plasma_frequency_eV": 1.41, "highest_plasma_frequency_eV": 4.69, "resistivity_times_mean_free_path_along_best_axis_1e-16_ohm_m2": 9.67, "resistivity_times_mean_free_path_along_worst_axis_1e-16_ohm_m2": 80.6}, "ground_state": {"method": "r²SCAN", "program": "dft", "energy_above_hull_meV_per_atom": 12, "magnetic_order": "antiferromagnetic"}, "notes_on_the_results": {"notes": ["The plasma frequency is 1.41 eV in the ab plane and 4.69 along c, with a root mean square of 2.94. On their own k-mesh, these sums have 0.36 states per eV and atom at the Fermi level.", "The resistivity times λ is 80.6 × 10⁻¹⁶ Ω m² in the ab plane and 9.67 along c, with a harmonic mean of 23.4.", "The remaining notes are on the crystal's structure and ground state.", "The crystal lies 12 meV per atom above another structure of this formula, a measured one (COD 1538817) in space group P6_3/mmc.", "DFT often gives a metal weak moments that the real one lacks, so this one's may not be real."]}, "run_times": {"this_property": ["r²SCAN single point with band energies, 3 runs (12 atoms, 8×8×8 k-mesh, spin-polarised): from 29 s (bands at 55 k-points) to 85 s (bands at 320 k-points) on 16 vCPUs (AMD EPYC), summing to 2.7 min.", "BoltzTraP2, band interpolation and Boltzmann transport, 2 runs (12 atoms, 10 bands): 3 s (55 irreducible k-points) and 4 s (146 irreducible k-points) on 4 vCPUs (AMD EPYC).", "Together these used 43 vCPU-minutes."]}}